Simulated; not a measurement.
{"formula": "Ca2ScPt2", "space_group": "C2/c", "property": "Bader charges", "method": {"name": "r²SCAN, with Bader's analysis of the density", "program": "our DFT code", "known_error": "In our tests on over 100 crystals, our DFT code's and VASP's mean charges of an element differed by 0.01 e in the median, and by about 0.3 e at most, in perchlorates, where our DFT code's match a calculation with all the electrons."}, "notes": ["A Bader charge is not an oxidation state: in a salt it's usually smaller, and in an alloy it also counts how the atoms share the space.", "Our own script averages the atoms' charges, and gives any maximum of the density on a bond between two like atoms of a non-metal or metalloid to those atoms.", "Electrons between the atoms, as in an electride, count as an atom's unless the density has a maximum there.", "The values leave out spin–orbit coupling."], "structure": {"cell": {"a": 11.142, "b": 5.986, "c": 7.392, "beta": 101.86}, "sites": [["Ca", "8f", 0.1509, 0.1249, 0.1446], ["Sc", "4e", 0, 0.5765, 0.25], ["Pt", "8f", 0.1444, 0.3513, 0.5086]], "relaxed_in": "r²SCAN", "starting_structure": "a calculated one from the Alexandria database"}, "values": {"mean_charges_e": {"Ca": 1.36, "Sc": 1.41, "Pt": -2.07}, "mean_basin_volumes_Å3": {"Ca": 15.3, "Sc": 14.5, "Pt": 37.8}}, "ground_state": {"method": "r²SCAN", "program": "our DFT code", "energy_above_hull_meV_per_atom": 55, "magnetic_order": "none"}, "run_times": {"this_property": ["Our DFT code, r²SCAN single point with Bader charges (10 atoms, 392 k-points): 15 s on 16 vCPUs (AMD EPYC)."]}}